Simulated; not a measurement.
{"formula": "Li3Mn3Ti2O10", "space_group": "P-1", "property": "altermagnetism and spin splitting", "method": {"name": "r²SCAN+U (U = 1.7 eV on Mn and 1.4 eV on Ti)", "program": "dft", "known_error": "Its classing of a given order agreed with a second analysis for all 137 antiferromagnets in our tests, so it is as sure as the calculated order and structure."}, "notes": ["The remaining notes are on the crystal's structure and ground state.", "In our tests on oxides, the gap in r²SCAN with a U missed measured ones by 0.5 eV on average, and was about as often too wide as too narrow.", "r²SCAN+U can choose the wrong magnetic order, or give one to a crystal that really has none."], "structure": {"cell": {"a": 4.992, "b": 5.184, "c": 7.685, "alpha": 75.86, "beta": 75.17, "gamma": 81.08}, "sites": [["Li", "1a", 0, 0, 0], ["Li", "2i", 0.4924, 0.7385, 0.097], ["Mn", "1h", 0.5, 0.5, 0.5], ["Mn", "2i", 0.0034, 0.1838, 0.6084], ["Ti", "2i", 0.0297, 0.3815, 0.1839], ["O", "2i", 0.1949, 0.8434, 0.5723], ["O", "2i", 0.2117, 0.6224, 0.9748], ["O", "2i", 0.228, 0.069, 0.1463], ["O", "2i", 0.2385, 0.4998, 0.347], ["O", "2i", 0.2537, 0.3115, 0.7143]], "relaxed_in": "r²SCAN+U (U = 1.7 eV on Mn and 1.4 eV on Ti)", "starting_structure": "a calculated one from the Materials Project"}, "values": {"is_altermagnet": false, "largest_spin_moment_within_a_sphere_μB": 3.36}, "ground_state": {"method": "r²SCAN+U", "program": "dft", "energy_above_hull_meV_per_atom": 55, "magnetic_order": "antiferromagnetic"}, "notes_on_the_results": {"notes": ["In the calculated order, spins are opposed in all of the Mn2–Mn2 pairs at 2.83 Å and in all of the Mn1–Mn2 pairs at 2.97 Å. An element's sites are numbered as they come in the structure. The real crystal's pattern can be another.", "It isn't an altermagnet, since a translation takes one spin's atoms to the other's, which makes the two spins' bands the same at every k-point. None of the orders that were searched is one."]}}